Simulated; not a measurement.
{"formula": "Rb2CuCl4·2H2O", "space_group": "P4_2/mnm", "property": "phonon spectrum", "method": {"name": "harmonic phonons by finite displacements in r²SCAN", "program": "Our DFT code for the forces and phonopy 4.13 for the interpolation, with our own scripts for the force constants and sums", "known_error": "In our tests of r²SCAN, 11 of 136 crystals with a measured structure had an imaginary mode, and in 7 crystals whose lowest mode was at 20i to 73i cm⁻¹, VASP's lay within 9 cm⁻¹ of it."}, "notes": ["The force constants are from frozen waves at 6 distinct wavevectors, on a superlattice that is at least 15 Å across.", "The LO–TO splitting is from Born charges and ε∞ found by perturbation theory in our DFT code with PBEsol+U, on the crystal as relaxed in PBEsol+U, with a U of 7 eV on Cu, so the longitudinal modes and the highest frequency are less sure than the rest.", "The optical frequencies at Γ are without the shift of the longitudinal modes.", "The zone's boundary is listed only where a wave doubles the cell.", "The dispersion's lines are in the reciprocal axes of the conventional cell, and run from Γ up to the wave that doubles the primitive cell. A point with * is interpolated, which is least sure for the lowest branches, and can make a real mode imaginary. At ζ = 0 the longitudinal modes have their shift for that direction.", "A negative frequency is an imaginary one.", "The remaining notes are on the crystal's structure and ground state.", "r²SCAN can choose the wrong magnetic order, or give one to a crystal that really has none."], "caution": "Some of these results are doubtful; see the notes after them.", "structure": {"cell": {"a": 7.62, "c": 8.024}, "sites": [["Rb", "4d", 0, 0.5, 0.25], ["Cu", "2a", 0, 0, 0], ["O", "4e", 0, 0, 0.2437], ["H", "8j", 0.0737, 0.0737, 0.3158], ["Cl", "4f", 0.2098, 0.2098, 0], ["Cl", "4g", 0.2843, 0.7157, 0]], "relaxed_in": "r²SCAN", "starting_structure": "a measured one from the Crystallography Open Database"}, "values": {"has_imaginary_modes": true, "most_imaginary_frequency_cm-1": -44, "most_imaginary_at": "Z", "highest_frequency_cm-1": 3438, "optical_frequencies_at_gamma_cm-1": [-40, -40, -37, -37, 51, 51, 60, 60, 64, 64, 64, 68, 75, 78, 78, 80, 91, 91, 97, 98, 98, 106, 106, 109, 109, 122, 126, 126, 127, 127, 131, 141, 143, 144, 147, 161, 161, 169, 170, 228, 242, 246, 246, 273, 273, 316, 316, 394, 401, 458, 458, 539, 539, 574, 574, 630, 638, 641, 642, 693, 693, 732, 732, 1606, 1607, 1638, 1640, 3328, 3333, 3359, 3360, 3360, 3387, 3414, 3414], "highest_longitudinal_frequency_at_gamma_cm-1": 3438, "frequencies_at_zone_boundary_cm-1": {"Z": [-44, -44, -10, -10, 38, 38, 46, 46, 59, 59, 63, 63, 71, 71, 71, 71, 73, 73, 75, 75, 86, 86, 95, 95, 98, 98, 121, 121, 123, 123, 135, 135, 137, 137, 141, 141, 142, 142, 162, 162, 186, 186, 235, 235, 256, 256, 262, 262, 315, 315, 396, 396, 459, 459, 548, 548, 564, 564, 634, 634, 641, 641, 711, 711, 715, 715, 1615, 1615, 1633, 1633, 3348, 3348, 3360, 3360, 3381, 3381, 3414, 3414], "R": [-39, -39, -5, -5, 45, 45, 50, 50, 54, 54, 60, 60, 61, 61, 75, 75, 77, 77, 83, 83, 89, 89, 93, 93, 109, 109, 117, 117, 127, 127, 129, 129, 135, 135, 135, 135, 147, 147, 161, 161, 182, 182, 234, 234, 256, 256, 263, 263, 318, 318, 396, 396, 459, 459, 550, 550, 571, 571, 635, 635, 639, 639, 712, 712, 716, 716, 1613, 1613, 1631, 1631, 3348, 3348, 3360, 3360, 3362, 3362, 3424, 3424], "A": [-28, -28, 28, 28, 43, 43, 51, 51, 51, 51, 56, 56, 61, 61, 72, 72, 79, 79, 79, 79, 89, 89, 90, 90, 118, 118, 121, 121, 126, 126, 127, 127, 130, 130, 139, 139, 147, 147, 166, 166, 174, 174, 236, 236, 256, 256, 262, 262, 316, 316, 396, 396, 459, 459, 552, 552, 567, 567, 634, 634, 636, 636, 712, 712, 715, 715, 1612, 1612, 1632, 1632, 3342, 3342, 3360, 3360, 3370, 3370, 3418, 3418], "X": [-25, -25, -15, -15, 39, 39, 44, 44, 57, 57, 59, 59, 61, 61, 64, 64, 73, 73, 83, 83, 95, 95, 107, 107, 109, 109, 114, 114, 119, 119, 126, 126, 131, 131, 141, 141, 147, 147, 168, 168, 168, 168, 235, 235, 246, 246, 274, 274, 321, 321, 398, 398, 458, 458, 540, 540, 584, 584, 634, 634, 639, 639, 694, 694, 732, 732, 1606, 1606, 1638, 1638, 3330, 3330, 3360, 3360, 3370, 3370, 3427, 3427], "M": [-24, -24, -19, -19, 31, 31, 54, 54, 56, 56, 60, 60, 60, 60, 63, 63, 74, 74, 83, 83, 86, 86, 111, 111, 111, 111, 117, 117, 123, 123, 130, 130, 130, 130, 137, 137, 144, 144, 165, 165, 168, 168, 238, 238, 246, 246, 274, 274, 317, 317, 398, 398, 458, 458, 542, 542, 578, 578, 632, 632, 636, 636, 694, 694, 733, 733, 1606, 1606, 1638, 1638, 3331, 3331, 3360, 3360, 3375, 3375, 3420, 3420]}, "dispersion_cm-1": {"(ζ, 0, 0)": {"ζ = 0": [-40, -37, -37, -19, 0, 0, 0, 51, 53, 60, 60, 64, 64, 64, 68, 75, 78, 80, 80, 91, 96, 97, 98, 99, 106, 108, 109, 109, 122, 126, 127, 127, 131, 141, 143, 143, 144, 147, 161, 169, 170, 172, 228, 242, 246, 246, 273, 275, 316, 325, 394, 401, 458, 458, 539, 539, 574, 591, 630, 638, 641, 642, 693, 693, 732, 732, 1606, 1607, 1638, 1640, 3328, 3333, 3359, 3360, 3360, 3387, 3414, 3438], "ζ = 1/4*": [-33, -32, -31, -13, 21, 24, 33, 50, 51, 58, 59, 61, 64, 64, 68, 71, 76, 78, 78, 89, 95, 96, 102, 105, 108, 109, 109, 111, 121, 124, 126, 127, 130, 137, 141, 143, 145, 148, 164, 169, 169, 171, 230, 240, 246, 246, 273, 275, 317, 324, 395, 400, 458, 458, 540, 540, 577, 589, 631, 638, 639, 640, 693, 693, 732, 732, 1606, 1607, 1638, 1639, 3329, 3332, 3360, 3360, 3362, 3381, 3419, 3435], "ζ = 1/2": [-25, -25, -15, -15, 39, 39, 44, 44, 57, 57, 59, 59, 61, 61, 64, 64, 73, 73, 83, 83, 95, 95, 107, 107, 109, 109, 114, 114, 119, 119, 126, 126, 131, 131, 141, 141, 147, 147, 168, 168, 168, 168, 235, 235, 246, 246, 274, 274, 321, 321, 398, 398, 458, 458, 540, 540, 584, 584, 634, 634, 639, 639, 694, 694, 732, 732, 1606, 1606, 1638, 1638, 3330, 3330, 3360, 3360, 3370, 3370, 3427, 3427]}, "(ζ, ζ, 0)": {"ζ = 0": [-40, -37, -37, -19, 0, 0, 0, 51, 53, 60, 60, 64, 64, 64, 68, 75, 78, 80, 80, 91, 96, 97, 98, 99, 106, 108, 109, 109, 122, 126, 127, 127, 131, 141, 143, 143, 144, 147, 161, 169, 170, 172, 228, 242, 246, 246, 273, 275, 316, 325, 394, 401, 458, 458, 539, 539, 574, 591, 630, 638, 641, 642, 693, 693, 732, 732, 1606, 1607, 1638, 1640, 3328, 3333, 3359, 3360, 3360, 3387, 3414, 3438], "ζ = 1/4*": [-38, -30, -25, 19, 21, 33, 46, 46, 57, 58, 60, 60, 63, 63, 65, 66, 74, 76, 77, 86, 88, 97, 104, 108, 110, 110, 110, 116, 118, 125, 126, 129, 133, 136, 138, 140, 144, 147, 165, 168, 169, 170, 232, 240, 246, 246, 273, 275, 316, 322, 396, 400, 458, 458, 540, 540, 578, 586, 631, 637, 637, 640, 693, 694, 732, 732, 1606, 1607, 1638, 1639, 3329, 3332, 3360, 3360, 3365, 3380, 3417, 3433], "ζ = 1/2": [-24, -24, -19, -19, 31, 31, 54, 54, 56, 56, 60, 60, 60, 60, 63, 63, 74, 74, 83, 83, 86, 86, 111, 111, 111, 111, 117, 117, 123, 123, 130, 130, 130, 130, 137, 137, 144, 144, 165, 165, 168, 168, 238, 238, 246, 246, 274, 274, 317, 317, 398, 398, 458, 458, 542, 542, 578, 578, 632, 632, 636, 636, 694, 694, 733, 733, 1606, 1606, 1638, 1638, 3331, 3331, 3360, 3360, 3375, 3375, 3420, 3420]}, "(0, 0, ζ)": {"ζ = 0": [-40, -40, -37, -37, 0, 0, 0, 51, 51, 60, 60, 64, 64, 64, 68, 75, 78, 78, 86, 91, 91, 97, 98, 99, 106, 106, 109, 109, 122, 126, 126, 127, 127, 131, 141, 144, 147, 152, 161, 161, 170, 200, 228, 242, 246, 246, 273, 273, 316, 316, 394, 401, 458, 459, 539, 539, 574, 574, 630, 638, 641, 642, 693, 693, 732, 732, 1607, 1610, 1638, 1640, 3333, 3359, 3360, 3360, 3382, 3387, 3414, 3414], "ζ = 1/4*": [-43, -43, -27, -27, 23, 23, 40, 50, 50, 59, 59, 65, 65, 67, 73, 73, 75, 75, 85, 85, 87, 91, 97, 97, 98, 98, 117, 117, 123, 123, 126, 132, 133, 133, 141, 143, 145, 149, 162, 162, 175, 196, 231, 240, 249, 249, 269, 269, 315, 315, 395, 399, 459, 460, 543, 543, 570, 570, 631, 637, 641, 642, 699, 699, 726, 726, 1610, 1613, 1635, 1638, 3338, 3356, 3360, 3360, 3381, 3385, 3414, 3414], "ζ = 1/2": [-44, -44, -10, -10, 38, 38, 46, 46, 59, 59, 63, 63, 71, 71, 71, 71, 73, 73, 75, 75, 86, 86, 95, 95, 98, 98, 121, 121, 123, 123, 135, 135, 137, 137, 141, 141, 142, 142, 162, 162, 186, 186, 235, 235, 256, 256, 262, 262, 315, 315, 396, 396, 459, 459, 548, 548, 564, 564, 634, 634, 641, 641, 711, 711, 715, 715, 1615, 1615, 1633, 1633, 3348, 3348, 3360, 3360, 3381, 3381, 3414, 3414]}}, "density_of_states": {"bin_width_cm-1": 200, "percent_of_modes": [50, 13, 8, 10, 0, 0, 0, 0, 5, 0, 0, 0, 0, 0, 0, 0, 8, 3], "percent_imaginary": 3.9}, "mean_frequency_cm-1": null, "zero_point_energy_meV_per_atom": null, "vibrational_entropy_J_per_K_mol_atoms": null, "isochoric_heat_capacity_J_per_K_mol_atoms": null}, "ground_state": {"method": "r²SCAN", "program": "our DFT code", "energy_above_hull_meV_per_atom": 4, "magnetic_order": "ferromagnetic"}, "notes_on_the_results": {"notes": ["There are imaginary modes at 6 of the 6 wavevectors that were calculated. The lowest calculated mode is 44i cm⁻¹ at Z. It has 70% of its kinetic energy on O, 19% on Rb and 11% on Cl, and moves the atoms mostly perpendicular to c. O moves furthest. So the crystal would distort at 0 K, unless zero-point motion prevents it. Heat can make such a structure stable, which harmonic phonons can't show.", "The sums over the modes don't count as values, since they need every mode to be real. With every imaginary mode, which is 3.9% of all, taken as a real one of the same size, the sums over the zone give a mean frequency of 627 cm⁻¹, a zero-point energy of 116.6 meV per atom, and at 298 K an entropy of 29.8 and a heat capacity of 18.2 J/(K·mol of atoms). The lowest gap in the spectrum runs from 152 to 161 cm⁻¹.", "The forces are those of its calculated ferromagnetic order at 0 K.", "The remaining notes are on the crystal's structure and ground state.", "Without a U, the gap in r²SCAN of a compound with moments on an open d shell can be several times too narrow."]}, "run_times": {"this_property": ["Our DFT code, r²SCAN single point, 58 runs (spin-polarised): from 21 s (26 atoms, 4×4×4 k-mesh) to 81 s (52 atoms, 32 k-points) on 16 vCPUs (AMD EPYC), summing to 57 min.", "Our DFT code, PBEsol+U single point, 2 runs (26 atoms, 3×3×3 k-mesh, spin-polarised): 11 to 12 s each on 4 vCPUs (AMD EPYC).", "Our DFT code, PBEsol+U single point (26 atoms, 5×5×5 k-mesh, spin-polarised): 12 s on 16 vCPUs (AMD EPYC).", "Our DFT code, PBEsol+U search for the lowest filling of the orbitals (26 atoms, 8 k-points, spin-polarised, light settings): 53 s on 4 vCPUs (AMD EPYC).", "Our DFT code, PBEsol+U relaxation (26 atoms, 3×3×3 k-mesh, spin-polarised, 6 steps): 11 s on 16 vCPUs (AMD EPYC).", "Our DFT code, PBEsol+U single point with band energies, 2 runs (26 atoms, 5×5×5 k-mesh, spin-polarised): 13 s (bands at 25 k-points) and 17 s (bands at 16 k-points) on 16 vCPUs (AMD EPYC).", "Our DFT code, PBEsol+U DFPT permittivity and Born charges with their ground state (26 atoms, 36 k-points, further k-points of its own for the field's response, spin-polarised): 33 s on 16 vCPUs (AMD EPYC).", "phonopy, phonon spectrum and thermal properties from given force constants (26 atoms): 4 s on 4 vCPUs (AMD EPYC).", "phonopy, phonon density of states from given force constants (26 atoms): 2 s on 4 vCPUs (AMD EPYC).", "phonopy, phonon dispersion from given force constants (26 atoms): 2 s on 4 vCPUs (AMD EPYC).", "Together these used 16 vCPU-hours."]}}